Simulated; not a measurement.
{"formula": "C16H12MnN2O4", "space_group": "P-1", "property": "surface energy and band edges", "of": {"face": "(1 1 2)", "termination": "H (out of CH), with O (out of OH2) at 0.30 Å, N at 0.50 Å, half a plane of C at 0.70 Å, H at 0.99 Å, 2 H (out of OH2) at 1.15 Å, C (out of CH) at 1.33 Å and C at 1.53 Å beneath it as cut"}, "method": {"name": "r²SCAN+rVV10 on a slab, with HSE06 for the band edges that are marked so", "program": "dft", "known_error": "Magnets with a gap are untested, and on ten faces of other crystals ionisation energies were on average 0.8 eV too low in r²SCAN and 0.4 eV off in HSE06, and up to 1.7 and 1.1 too low."}, "notes": ["The slab was started in the crystal's magnetic order, and no other was tried at the face.", "Layers, chains or molecules can stay where the learned potential left them, with forces under the limit, so the outer atoms' moves are unsure.", "The moments are sizes, for each element's outermost atoms, however deep those lie. Each is within a sphere whose radius is about 0.4 of its atom's shortest bond, so a change in that bond at the face changes the value by that alone.", "The cut isn't flat, but goes round some atoms.", "The cut breaks 2.3 Mn–O (2.10 Å) and 2.3 N–Mn (2.33 Å) bonds per nm², for the two new faces together.", "The slab's atoms weren't shaken in DFT, so any distortion that orders the orbitals at the face may have been missed. In our tests with a U on six faces whose ions have a choice of orbitals, shaking lowered two surface energies, by 12 and 23%.", "The slab is bare and stoichiometric. A learned potential (PET-OMat) chose its cut and starting positions, from which r²SCAN+rVV10 relaxed it, with its middle held. A reconstruction may have been missed.", "The remaining notes are on the crystal's structure and ground state.", "Without a U, the gap in r²SCAN+rVV10 of a compound with moments on an open d shell can be several times too narrow.", "r²SCAN+rVV10 can choose the wrong magnetic order, or give one to a crystal that really has none."], "caution": "Some of these results are doubtful; see the notes after them.", "structure": {"cell": {"a": 4.914, "b": 7.838, "c": 9.495, "alpha": 69.05, "beta": 79.76, "gamma": 74.23}, "sites": [["N", "2i", 0.0412, 0.8127, 0.8503], ["H", "2i", 0.0746, 0.5218, 0.5915], ["H", "2i", 0.136, 0.7397, 0.3512], ["H", "2i", 0.2514, 0.5176, 0.1716], ["H", "2i", 0.2754, 0.3137, 0.0172], ["H", "2i", 0.3557, 0.9262, 0.7035], ["H", "2i", 0.3944, 0.1827, 0.5214], ["Mn", "1a", 0, 0, 0], ["C", "2i", 0.059, 0.607, 0.6619], ["C", "2i", 0.1216, 0.415, 0.2068], ["C", "2i", 0.1286, 0.3068, 0.1175], ["C", "2i", 0.2203, 0.8297, 0.7248], ["C", "2i", 0.2317, 0.7355, 0.623], ["C", "2i", 0.3385, 0.7696, 0.3529], ["C", "2i", 0.4111, 0.7751, 0.4806], ["C", "2i", 0.5027, 0.8167, 0.2027], ["O", "2i", 0.2487, 0.1601, 0.8092], ["O", "2i", 0.3783, 0.8282, 0.0924]], "relaxed_in": "r²SCAN+rVV10", "starting_structure": "a measured one from the Crystallography Open Database", "slab": {"atoms": 210, "thickness_A": 22.2, "surface_cell": {"a": 8.04, "b": 11.26, "gamma": 102.1}}}, "values": {"surface_energy_J_per_m2": 0.34, "ionisation_energy_eV": 4.97, "electron_affinity_eV": 3.82, "ionisation_energy_hse06_eV": 6.11, "electron_affinity_hse06_eV": 3.45, "gap_at_face_eV": 1.16, "tensile_surface_stress_averaged_over_directions_N_per_m": 0.2, "outer_atoms_move_out_from_slab_middle_A": {"H": 0.47}, "moment_within_spheres_of_topmost_atoms_μB": {"Mn": 4.04}, "their_moment_within_spheres_in_the_crystal_μB": {"Mn": 4.14}}, "ground_state": {"method": "r²SCAN+rVV10", "program": "dft", "energy_above_hull_meV_per_atom": 219, "magnetic_order": "antiferromagnetic"}, "notes_on_the_results": {"notes": ["Relaxing moves O atoms by up to 1.7 Å, so the values are of a face that has rearranged, and may no longer end as it was cut.", "The remaining notes are on the crystal's structure and ground state.", "Its volume ends 5% smaller than in the measured structure from which it began. The calculation leaves out thermal and zero-point expansion."]}, "run_times": {"this_property": ["The learned potential PET-OMat, first guess at the structure, which DFT may not use (70 atoms): 37 s on 4 vCPUs (AMD EPYC).", "The learned potential PET-OMat, screening and relaxations of candidate slabs, 6 runs: from 9 s (at most 96 atoms) to 13 min (at most 200 atoms, 1 face) on 16 vCPUs (AMD EPYC), summing to 35 min.", "r²SCAN+rVV10 relaxation in a fixed cell, 6 runs (4 k-points, spin-polarised, cell with vacuum): from 2.5 min (140 atoms, 11 steps) to 6.1 min (210 atoms, 11 steps) on 16 vCPUs, summing to 23 min.", "r²SCAN+rVV10 single point, 11 runs (spin-polarised): from 19 s (70 atoms, 24 k-points) to 2.2 min (210 atoms, 6 k-points, cell with vacuum) on 16 vCPUs (AMD EPYC), summing to 12 min.", "r²SCAN+rVV10 single point (70 atoms, 36 k-points, spin-polarised): 21 s on 16 vCPUs (AMD EPYC).", "r²SCAN+rVV10 single point with band energies, 4 runs (spin-polarised): from 13 s (70 atoms, 12 k-points, bands at 1 k-point) to 5.8 min (210 atoms, 6 k-points, bands at 17 k-points, cell with vacuum) on 16 vCPUs (AMD EPYC), summing to 12 min.", "HSE06 single point with band energies (70 atoms, 12 k-points, bands at 2 k-points, spin-polarised): 51 s on 32 vCPUs (AMD EPYC).", "HSE06 single point, 3 runs (140 atoms, 4 k-points, spin-polarised, cell with vacuum): 4.9 to 5.9 min each on 16 vCPUs, summing to 17 min.", "Together these used 27 vCPU-hours.", "These runs were for 3 cuts of its faces together."]}}